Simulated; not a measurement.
{"formula": "WFeP8", "space_group": "P-31c", "property": "plasma frequency and Fermi velocity", "method": {"name": "r²SCAN", "program": "The DFT code and BoltzTraP2 26.3.1", "known_error": "In our tests on 28 metals, its plasma frequencies missed the measured ones by 13% in the median and were mostly too high, most of all in the magnets Fe and FeSn, at 1.7 and 2.6 times the measured."}, "notes": ["The sums over the Fermi surface are at 300 K, without spin–orbit coupling. The plasma frequency is Drude's, unscreened. All electrons are taken to have one mean free path λ, which isn't calculated. Correlations that make electrons heavier are left out.", "The remaining notes are on the crystal's structure and ground state.", "r²SCAN puts the magnetic metals Cr, Fe and Co too low in energy beside many of their compounds, so one that has been made can seem unstable, most of all where that element is among its competing phases."], "caution": "Some of these results are doubtful; see the notes after them.", "structure": {"cell": {"a": 6.168, "c": 8.731}, "sites": [["W", "2c", "1/3", "2/3", 0.25], ["Fe", "2b", 0, 0, 0], ["P", "4f", "1/3", "2/3", 0.5347], ["P", "12i", 0.0432, 0.3135, 0.6484]], "relaxed_in": "r²SCAN", "starting_structure": "a guess, made by putting other elements into another crystal's structure, and relaxing or resizing it with learned potentials"}, "values": {"plasma_frequency_eV": 1.38, "rms_fermi_velocity_1e5_m_per_s": 2.33, "resistivity_times_mean_free_path_1e-16_ohm_m2": 81.8, "lowest_plasma_frequency_eV": 1.33, "highest_plasma_frequency_eV": 1.41, "resistivity_times_mean_free_path_along_best_axis_1e-16_ohm_m2": 77.3, "resistivity_times_mean_free_path_along_worst_axis_1e-16_ohm_m2": 84.2}, "ground_state": {"method": "r²SCAN", "program": "dft", "energy_above_hull_meV_per_atom": 66, "magnetic_order": "none"}, "notes_on_the_results": {"notes": ["The plasma frequency is 1.41 eV in the ab plane and 1.33 along c, with a root mean square of 1.38. On their own k-mesh, these sums have 0.19 states per eV and atom at the Fermi level.", "The resistivity times λ is 84.2 × 10⁻¹⁶ Ω m² in the ab plane and 77.3 along c, with a harmonic mean of 81.8.", "A check of the slopes at some points suggests that the interpolation makes the plasma frequency about 4% too low.", "In this method it has few carriers, whose number rests on a slight overlap of the bands, so these figures are only rough.", "The remaining notes are on the crystal's structure and ground state.", "The ground state's bands, in r²SCAN, touch or overlap only slightly, and that functional can close a real gap."]}, "run_times": {"this_property": ["r²SCAN single point with band energies, 25 runs (20 atoms, 245 k-points): from 8 s (bands at 40 k-points) to 67 s (bands at 1,296 k-points) on 16 vCPUs (AMD EPYC), summing to 16 min.", "BoltzTraP2, band interpolation and Boltzmann transport, 5 runs (20 atoms, 6 bands): from 2 s (40 irreducible k-points) to 13 s (1,458 irreducible k-points) on 4 vCPUs (Intel Xeon), summing to 23 s.", "BoltzTraP2, band interpolation and Boltzmann transport, 2 runs (20 atoms, 6 bands): 1.8 min (4,326 irreducible k-points) and 8.7 min (11,664 irreducible k-points) on 32 vCPUs (AMD EPYC).", "Together these used 9.8 vCPU-hours."]}}